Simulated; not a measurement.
{"formula": "In3GaO6", "space_group": "Ia-3", "property": "point defect", "of": {"defect": "Co on Ga's site"}, "method": {"name": "r²SCAN supercell at one k-point, searched from several starting structures in PBEsol, relaxed in VASP, given its energies by single points in our DFT code, corrected for its size, and set against HSE06's band edges", "program": "VASP 6.6.1 for the supercells' structures, with our DFT code for their energies, our DFT code for the band edges and the permittivity, and pydefect 0.10.1 for the correction", "known_error": "Twenty-nine levels of Ti to Cu, nearly all in tetrahedral semiconductors, were 0.2 eV from measured ones on average, but both in gaps of over 3.5 eV were 0.8 too high; formation energies were 0.5 eV off for Schottky and Frenkel pairs, nearly all in halides, and a like calculation of neutral oxygen vacancies was 0.8 eV off. All those tests but the oxygen vacancies' had VASP's energies for the supercells, and not our DFT code's. The cells weren't relaxed again in our DFT code, which would usually change the energies only slightly. A capture's relaxation and emission peak are more sensitive to that."}, "notes": ["Where Co has a partly filled d or f shell, its levels are less sure, since r²SCAN misplaces such a shell.", "The remaining notes are on the crystal's structure and ground state.", "The gap of an oxide of Zn, Cd, In or tetravalent Sn in r²SCAN is often half the real one."], "caution": "Some of these results are doubtful; see the notes after them.", "values": {"host_band_gap_eV": 2.75, "stable_charges": [2, 1, 0, -1], "transition_levels": [{"charges": "+2/+1", "above_valence_band_eV": 0.35, "below_conduction_band_eV": 2.4}, {"charges": "+1/0", "above_valence_band_eV": 1.36, "below_conduction_band_eV": 1.38}, {"charges": "0/-1", "above_valence_band_eV": 2.6, "below_conduction_band_eV": 0.15}], "formation_energy_with_fermi_level_at_valence_band_top_eV": {"+2": -1.17, "+1": -0.82, "0": 0.55, "-1": 3.15}, "formation_energy_with_fermi_level_in_mid_gap_eV": 0.55, "growth_for_these_energies": {"favours_the_defect": "most", "chemical_potentials_from_elements_at_0_K_eV": {"Co": -1.72, "Ga": -3.58}, "in_equilibrium_with": ["the phases into which the crystal would decompose, in its place", "O₂ gas at 1000 K and 1 bar", "solid In₂O₃ from the Materials Project", "solid Co₃O₄ from the Materials Project"]}, "unpaired_electrons": {"+2": 2, "+1": 1, "0": 0, "-1": 3}, "capture_of_a_carrier": {"charge_before": 1, "captures": "electron", "zero_phonon_line_eV": 1.38, "relaxation_energy_eV": 0.56, "mean_phonon_energy_meV": 64, "huang_rhys_factor": 8.6, "classical_barrier_to_nonradiative_capture_eV": 0.31, "emission_peak_if_radiative_eV": 0.83, "emission_width_at_300_K_eV": 0.48}}, "structure": {"cell": {"a": 9.935}, "sites": [["In", "24d", 0.2864, 0, 0.25], ["Ga", "8a", 0, 0, 0], ["O", "48e", 0.0868, 0.1331, 0.6291]], "relaxed_in": "r²SCAN", "starting_structure": "an ordered model of a disordered alloy, made by putting other elements into a structure from the Materials Project or the Crystallography Open Database and relaxing it with the learned potential PET-OMat"}, "ground_state": {"method": "r²SCAN", "program": "our DFT code", "energy_above_hull_meV_per_atom": 39, "magnetic_order": "none"}, "notes_on_the_results": {"notes": ["Charges from +4 to −2 were calculated, in a supercell of 80 atoms whose images lie 9.9 Å apart. There, at one mean-value k-point, away from Γ, VASP relaxed 30 defect structures with PBEsol, and then, with r²SCAN, the best at each charge that the defect held. A relaxation stops, often at its first step in the second functional, once it is predicted to gain under 4 meV more in the first or 8 meV in the second, and that gain is counted. One that runs out of steps may have up to 50 meV left. The size correction (after Kumagai and Oba) uses a static permittivity of 11.2.", "Aligned by the mean electrostatic potential, HSE06's valence-band top lies 0.74 eV below r²SCAN's, and its conduction-band bottom 0.23 eV above r²SCAN's, whose gap is 1.78 eV with the supercell's settings. Unless it is said below, a deep level stays put while those edges move, so its depth changes by that edge's shift.", "The formation energies and levels are from single points in our DFT code with r²SCAN, at the same k-point, on the structures that VASP relaxed: the perfect cell's and the defect's at charges of +4, +2, +1, 0 and −1. The elements' energies are our DFT code's too, as the chemical potentials are. The structures, the spins, the orbitals that decide which states count and the relaxation that follows a capture are VASP's. So are r²SCAN's own gap and band edges above, and the energy by which the perfect crystal traps a carrier, which therefore compares only roughly with the energies here. Any other structure's energy is VASP's, plus the two codes' difference at the nearest of those charges.", "At a charge of 0, it has 6 O at 1.97 Å, where Ga had 6 O at 2.03 Å. At a charge of −1, with three unpaired electrons and 92% of the atoms' spin on one Co, it has 6 O at 2.11 to 2.14 Å, where Ga had 6 O at 2.03 Å. At a charge of +1, with one unpaired electron and 89% of the atoms' spin on one Co, it has 6 O at 1.93 Å, where Ga had 6 O at 2.03 Å. At a charge of +2, with two unpaired electrons and 66% of the atoms' spin on one Co, it has 6 O at 1.91 Å, where Ga had 6 O at 2.03 Å.", "These energies put the crystal 39 meV per atom above its competing phases of other formulas, so it is taken as level with them, which narrows the chemical potentials' range or fixes them.", "At a charge of +1 the defect can capture an electron from the conduction-band bottom, which frees 1.38 eV. The atoms then move, by 1.0 amu^½ Å in mass-weighted distance, and give 0.56 eV to phonons, so the emission peaks at 0.83 eV. Of that relaxation, 0.28 eV is the correction for the cell's size, mostly for the ions' polarisation beyond it. The motion and its forces are only those within the cell. By the forces that set off that motion, the phonons' mean energy is 64 meV, and so the Huang–Rhys factor is 8.6. That makes the band 0.44 eV wide at half its height in the cold, and 0.48 eV at 300 K. The two states' parabolas cross 0.31 eV up, which is the classical barrier to capture without light. Any error in HSE06's gap passes into these energies. Stiff modes rule the phonons' mean energy, so the Huang–Rhys factor is a lower bound. This isn't the light of a transition within Co's own d or f shells, which wasn't calculated. In our tests in GaN, this method's emission peaks were 0.15 to 0.9 eV too low.", "These numbers aren't settled, and are only for information. With the Fermi level at the valence-band top, the formation energy came out at 1.75 eV at a charge of +4.", "O₂ is taken as no richer than at 1000 K and 1 bar, and all else is at 0 K. With the Fermi level less than 0.82 eV above the valence-band top its energy is below zero, so it would form until it had pushed the Fermi level back.", "The level (+2/+1) lies inside r²SCAN's own valence band, and would leave the gap if it moved with that edge to HSE06's. The level (0/−1) lies inside r²SCAN's own conduction band, and would leave the gap if it moved with that edge to HSE06's. By this method, the last hole at a charge of +2 is bound hardly more deeply, if at all, than one that traps itself in the perfect crystal, which gains 0.35 eV with its self-interaction avoided. So it may belong or pass to the host, and that charge may not be stable. An electron that might trap itself beside it wasn't sought. Only the nearest neighbours are listed, so longer bonds may be left out. HSE06 often makes so wide a gap too narrow, by a few tenths of an eV or, in the widest, by over 2 eV, so levels may lie further from one edge or both than is given, and one just inside the true gap may be missed. The edges' error also passes into the formation energies of charged states, and of those with a shallow or localised carrier.", "The remaining notes are on the crystal's structure and ground state.", "Another structure of this formula, one from Alexandria in space group R-3, lies 19 meV per atom below the crystal."]}, "run_times": {"this_property": ["Our DFT code, r²SCAN single point, 7 runs: from 15 s (40 atoms, 3×3×3 k-mesh) to 2.9 min (80 atoms, 1 k-point, spin-polarised, charged cell) on 4 vCPUs (Intel Xeon), summing to 7.4 min.", "Our DFT code, HSE06 single point with band energies (40 atoms, 3×3×3 k-mesh, bands at 2 k-points): 2.5 min on 16 vCPUs (AMD EPYC).", "Our DFT code, r²SCAN single point with band energies (40 atoms, 32 k-points, bands at 4 k-points): 28 s on 4 vCPUs (AMD EPYC).", "Our DFT code, r²SCAN DFPT Γ-point phonons, permittivity and Born charges with their ground state (40 atoms, 32 k-points, 32-point k-mesh for the density and further k-points of its own for the field's response): 2.5 min on 16 vCPUs (AMD EPYC).", "pydefect, finite-size charge corrections, 36 runs: 1 to 3 s each on 4 vCPUs (AMD EPYC), summing to 83 s.", "Its runs, timed or not, include those on the perfect crystal, and any on an element, but not those behind its hull of competing phases."]}}